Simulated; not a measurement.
{"formula": "Rb2KAlAs2", "space_group": "Ibam", "property": "effective masses", "method": {"name": "r²SCAN+rVV10 without spin–orbit coupling or phonons, as the bare bands' conductivity masses, averaged over each edge's carriers at 300 K", "program": "The DFT code and BoltzTraP2 26.3.1", "known_error": "In our tests against HSE06 with spin–orbit coupling, r²SCAN's mean masses were 8% off for the electrons of 12 semiconductors and 13% off for the holes of nine, which were mostly too light."}, "notes": ["A carrier's mass is the harmonic mean over directions.", "The distance to the next band is the least at one k-point, among the states within 0.1 eV of the edge."], "caution": "The crystal's structure or ground state is in some doubt; see the notes after the results.", "values": {"electron_mass_mₑ": 0.19, "electron_masses_by_direction_mₑ": {"along a": 0.17, "along b": 0.21, "along c": 0.21}, "electron_density_of_states_mass_mₑ": 0.19, "effective_density_of_conduction_states_at_300_K_per_cm3": 2e+18, "conduction_bottom_at": "Γ", "distance_to_the_next_conduction_band_eV": 1.11, "hole_mass_mₑ": 1.2, "hole_masses_by_direction_mₑ": {"along c": 0.66, "along a": 1.1, "along b": 17}, "hole_density_of_states_mass_mₑ": 2.1, "effective_density_of_valence_states_at_300_K_per_cm3": 7.5e+19, "valence_top_at": "Γ", "distance_to_the_next_valence_band_eV": 0.29}, "structure": {"cell": {"a": 7.636, "b": 15.04, "c": 6.67}, "sites": [["Rb", "8j", 0.231, 0.3225, 0], ["K", "4a", 0, 0, 0.25], ["Al", "4b", 0.5, 0, 0.25], ["As", "8j", 0.1795, 0.5892, 0]], "relaxed_in": "r²SCAN+rVV10", "starting_structure": "a calculated one from the Open Quantum Materials Database"}, "ground_state": {"method": "r²SCAN+rVV10", "program": "dft", "energy_above_hull_meV_per_atom": 0, "magnetic_order": "none"}, "notes_on_the_results": {"notes": ["The remaining notes are on the crystal's structure and ground state.", "At its size, the gap in r²SCAN+rVV10 is typically 20 to 40% too narrow, by our tests, and can be under half the real one."]}, "run_times": {"this_property": ["r²SCAN+rVV10 single point with band energies, 6 runs (12 atoms, 72 k-points): from 10 s (bands at 30 k-points) to 27 s (bands at 166 k-points) on 16 vCPUs (Intel Xeon), summing to 2.0 min.", "r²SCAN+rVV10 single point with band energies (12 atoms, 72 k-points, bands at 1 k-point): 19 s on 4 vCPUs (Intel Xeon).", "BoltzTraP2, band interpolation and Boltzmann transport (12 atoms, 4 bands, 505 irreducible k-points): 8 s on 4 vCPUs (Intel Xeon).", "Together these used 33 vCPU-minutes."]}}